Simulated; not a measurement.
{"formula": "ZnGa2Se4", "space_group": "I-4", "property": "relaxed structure and ground state", "method": {"name": "rVV10", "program": "VASP 6.6.1", "in_general": "The crystal is relaxed with density functional theory in VASP, a plane-wave PAW code, using rVV10, a nonlocal van der Waals functional, with spin. DFT starts from a learned potential's guess (PET-MAD or PET-OMat) where that lies near the starting structure, and from the starting structure too where the guess goes far. A few collinear magnetic orders are tried wherever a moment survives, and the relaxation keeps the starting symmetry unless such an order lowers it. All this is at 0 K, for perfectly ordered crystals, without zero-point energy, spin–orbit coupling or a Hubbard U. VASP gives the energies, forces and stresses, and our own optimiser moves the atoms and the cell, with the stress corrected for the finite cutoff."}, "structure": {"cell": {"a": 5.62, "c": 11.105}, "sites": [["Zn", "2a", 0, 0, 0], ["Ga", "2b", 0, 0, 0.5], ["Ga", "2c", 0, 0.5, 0.25], ["Se", "8g", 0.2304, 0.2643, 0.6347]], "relaxed_in": "rVV10", "starting_structure": "a calculated one from the Materials Project", "before_relaxation": {"space_group": "I-4", "cell": {"a": 5.561, "c": 10.953}, "sites": [["Zn", "2a", 0, 0, 0], ["Ga", "2b", 0, 0, 0.5], ["Ga", "2c", 0, 0.5, 0.25], ["Se", "8g", 0.2357, 0.2572, 0.6322]]}}, "values": {"volume_Å3_per_atom": 25.06, "density_g_per_cm3": 4.93, "formation_energy_eV_per_atom": -0.613, "band_gap_eV": 1.09, "least_direct_gap_eV": 1.09, "magnetic_order": "none"}, "notes_on_the_results": {"notes": ["Relaxed ZnGa₂Se₄: space group I-4, 7 atoms in the primitive cell, 25.06 Å³ per atom, 4.93 g/cm³", "Neighbours: Zn has 4 Se at 2.51 Å [ZnSe₄ tetrahedron]. Ga1 has 4 Se at 2.47 Å [GaSe₄ tetrahedron]. Ga2 has 4 Se at 2.48 Å [GaSe₄ tetrahedron, angles 105 to 118°]. Se has 2 Ga at 2.47 and 2.48 Å and 1 Zn at 2.51 Å. The shortest Zn–Ga distance is 3.95 Å and Ga–Ga 3.95 Å.", "Formation energy: −0.613 eV per atom, from hcp Zn (space group P6_3/mmc), α-Ga (space group Cmce) and trigonal Se (space group P3_121).", "Magnetism: no moments survive from a start with parallel spins.", "Band gap (rVV10): 1.09 eV, direct, at Γ."]}, "run_times": {"this_calculation": ["VASP, rVV10 single point, 2 runs (7 atoms): 36 s (32 k-points, spin-polarised, light settings) and 57 s (128 k-points) on 16 vCPUs (Intel Xeon).", "The learned potential PET-OMat, finite-difference Hessian to precondition DFT's relaxation (7 atoms): 12 s on 4 vCPUs (AMD EPYC).", "VASP, rVV10 relaxation (7 atoms, 32 k-points, 4 steps): 92 s on 16 vCPUs (Intel Xeon).", "VASP, rVV10 single point with band energies (7 atoms, 4×4×4 k-mesh, bands at 52 k-points): 64 s on 16 vCPUs (AMD EPYC).", "Together these used 67 vCPU-minutes."]}}